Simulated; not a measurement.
{"formula": "BaPdPtGa", "space_group": "R3m", "property": "optical response and colour of a metal", "method": {"name": "r²SCAN", "program": "dft", "known_error": "In our tests on 21 metals, its reflectance near 633 nm missed the measured one by 4 percentage points in the median, but by 19 to 28 in copper, TiN and AuAl₂, and in an earlier test by 38 in VN."}, "notes": ["The spectrum is that of independent particles, without local fields or spin–orbit coupling. The free electrons' damping isn't calculated, but taken as 0.1 eV. The transitions between bands are smeared by 0.1 eV, and their lifetimes, which would smooth peaks and dips, are left out.", "A reflectance is a flat surface's at normal incidence, and the colour is that of its mirror reflection in daylight. They and ε are means over polarisations. The film is free-standing and has that mean ε, and the sunlight is AM1.5G. The sphere is far smaller than the wavelength, and a value for a range is a mean over photon energy.", "The lowest plasmon is taken as the first energy at which ε₁ rises through zero with an ε₂ under 2, or under 5 if that zero is sharp. The strongest peak of energy loss can lie far higher. Over 8 eV ε₁ often grazes zero, so the plasmon can be many eV wide, and another zero could have counted. Its energy hasn't been tested against measurement."], "values": {"unscreened_plasma_energy_of_free_electrons_eV": 4.49, "least_unscreened_plasma_energy_over_polarisations_eV": 2.22, "polarisation_of_plasmon_and_onset": "across c", "lowest_plasmon_eV": 10.03, "interband_onset_eV": null, "reflectance_percent": {"450 nm": 43, "550 nm": 47, "633 nm": 53, "650 nm": 54}, "permittivity_at_633_nm": {"ε1": -4.5, "ε2": 9.5}, "interband_ε2": {"0.5 eV": 89, "0.75 eV": 45, "1 eV": 28, "1.25 eV": 15, "1.5 eV": 11, "2 eV": 8.9, "3 eV": 8.0, "5 eV": 4.7}, "plasmonic_quality_−ε1/ε2_at_633_nm": 0.48, "colour_CIELAB": {"L*": 75, "a*": 2, "b*": 5, "C*": 5}, "sunlight_absorbed_by_an_opaque_piece_percent": 41, "daylight_through_a_10_nm_film_percent": 42, "width_of_hyperbolic_range_eV": 0.0, "absorption_of_a_small_sphere_in_water_um2_per_um3": {"400 to 700 nm": 24, "700 to 1350 nm": 5.8}, "mean_interband_ε2_from_800_to_2500_nm": 33}, "structure": {"cell": {"a": 4.406, "c": 16.836}, "sites": [["Ba", "3a", 0, 0, 0], ["Pd", "3a", 0, 0, 0.1961], ["Pt", "3a", 0, 0, 0.8016], ["Ga", "3a", 0, 0, 0.4941]], "relaxed_in": "r²SCAN", "starting_structure": "a calculated one from the Alexandria database"}, "ground_state": {"method": "r²SCAN", "program": "dft", "energy_above_hull_meV_per_atom": 42, "magnetic_order": "none"}, "notes_on_the_results": {"notes": ["The free electrons' plasma energy is 4.49 eV (5.3 across c and 2.2 along c). The plasmon is given for light polarised across c, where the crystal conducts best. That polarisation's ε₁ first rises through zero at 6.47 eV, but with an ε₂ of 2.5 that is too damped to count as a plasmon. With such a loss a zero counts only if its width is under a fifth of its energy, and this one's width is 3.43 eV. The lowest zero that is sharp, or has little loss, is the plasmon at 10.03 eV.", "Up to 8 eV, the mean ε₂ of the transitions between bands has a local peak of 91 at 0.4 eV. For light polarised across c, the ε₂ of the transitions between bands is already over 1 at 0.3 eV, the lowest energy that is looked at, so no onset is given. A clear window, in which it stays under 1 just above the plasmon, is looked for only where the plasmon lies under 5 eV.", "At 633 nm, by axis, ε is −8.3 + 10i across c and 3.2 + 7.8i along c. Depending on the polarisation, it reflects 64% across c and 32% along c, a contrast of 32 points.", "The absorption of a small sphere of it in water has no strong, clear peak between 0.5 and 5 eV, but rises to 90 μm² per μm³ by 5 eV. The sphere's plasmon needs ε₁ near −3.5 and a small ε₂.", "From 0.43 eV to 4.78 eV, ε₁ is negative for one polarisation and positive for another, and that is the widest of several such stretches. But to count as hyperbolic it has to be larger in size than ε₂ in both, and no such range is 0.05 eV wide. Within that stretch it comes nearest at 0.88 eV, where ε is −59 + 54i across c and 10 + 15i along c."]}, "run_times": {"this_property": ["r²SCAN single point with independent-particle optics (4 atoms, 700 k-points, 175-point k-mesh for the optics, 73 bands, k·p interpolation between the k-points): 48 s on 4 vCPUs (AMD EPYC)."]}}